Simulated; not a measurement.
{"formula": "BiB3O6", "space_group": "P2_1/c", "property": "electric field gradients and quadrupole couplings", "method": {"name": "r²SCAN", "program": "dft", "known_error": "In our tests on 74 crystals, 83 quadrupole couplings of various elements lay typically 10% from the measured ones, and within 25% four times in five, though small ones can be far off."}, "notes": ["The gradients are for atoms at rest. Vzz is the tensor's principal value of largest size. A coupling is the size of eQVzz/h, for the isotope's tabulated quadrupole moment Q (Stone, IAEA, INDC(NDS)-0833, 2021, and for Bi arXiv:2503.19488). A site's number counts its element's sites in the structure's order. The gradients are calculated with harder PAW data than usual, which can change the gradients at elements other than Bi by about a tenth.", "Spin–orbit coupling is left out, which can move the gradients at and beside Bi. In our tests it moved some heavy elements' by next to nothing, and Bi's in Bi₂Se₃ by over half.", "The remaining notes are on the crystal's structure and ground state.", "With spin–orbit coupling a gap in r²SCAN is usually too narrow, so it needn't be nearer the real one than the gap without."], "caution": "Some of these results are doubtful; see the notes after them.", "values": {"sites": {"Bi": {"Vzz_1e21_V_per_m2": -35.2, "asymmetry": 0.29, "Vzz_axis": "at 32° to its shortest bond (to O)", "isotope": "209Bi", "quadrupole_coupling_size_MHz": 359, "highest_NQR_line_MHz": 59.5}, "B1": {"Vzz_1e21_V_per_m2": 0.2, "asymmetry": 0.82, "isotope": "11B", "quadrupole_coupling_size_MHz": 0.201, "highest_NQR_line_MHz": 0.111}, "B2": {"Vzz_1e21_V_per_m2": 3.2, "asymmetry": 0.04, "isotope": "11B", "quadrupole_coupling_size_MHz": 3.14, "highest_NQR_line_MHz": 1.57}, "B3": {"Vzz_1e21_V_per_m2": -0.186, "asymmetry": 0.6, "isotope": "11B", "quadrupole_coupling_size_MHz": 0.183, "highest_NQR_line_MHz": 0.097}, "O1": {"Vzz_1e21_V_per_m2": 7.44, "asymmetry": 0.04, "isotope": "17O", "quadrupole_coupling_size_MHz": 4.61, "highest_NQR_line_MHz": 1.38}, "O2": {"Vzz_1e21_V_per_m2": -9.36, "asymmetry": 0.68, "isotope": "17O", "quadrupole_coupling_size_MHz": 5.8, "highest_NQR_line_MHz": 1.62}, "O3": {"Vzz_1e21_V_per_m2": 8.46, "asymmetry": 0.91, "isotope": "17O", "quadrupole_coupling_size_MHz": 5.24, "highest_NQR_line_MHz": 1.41}, "O4": {"Vzz_1e21_V_per_m2": -5.33, "asymmetry": 0.83, "isotope": "17O", "quadrupole_coupling_size_MHz": 3.3, "highest_NQR_line_MHz": 0.898}, "O5": {"Vzz_1e21_V_per_m2": -10.4, "asymmetry": 0.31, "isotope": "17O", "quadrupole_coupling_size_MHz": 6.42, "highest_NQR_line_MHz": 1.89}, "O6": {"Vzz_1e21_V_per_m2": 7.83, "asymmetry": 0.62, "isotope": "17O", "quadrupole_coupling_size_MHz": 4.85, "highest_NQR_line_MHz": 1.37}}}, "structure": {"cell": {"a": 4.425, "b": 6.735, "c": 14.001, "beta": 95.59}, "sites": [["Bi", "4e", 0.2206, 0.2017, 0.069], ["B", "4e", 0.1216, 0.081, 0.3599], ["B", "4e", 0.1726, 0.6899, 0.7476], ["B", "4e", 0.3436, 0.7409, 0.088], ["O", "4e", 0.0635, 0.1816, 0.2672], ["O", "4e", 0.158, 0.5632, 0.0936], ["O", "4e", 0.233, 0.6187, 0.8406], ["O", "4e", 0.2338, 0.6306, 0.506], ["O", "4e", 0.3413, 0.1891, 0.4273], ["O", "4e", 0.346, 0.6393, 0.6763]], "relaxed_in": "r²SCAN", "starting_structure": "a calculated one from the Materials Project"}, "ground_state": {"method": "r²SCAN", "program": "dft", "energy_above_hull_meV_per_atom": 6, "magnetic_order": "none"}, "notes_on_the_results": {"notes": ["By Löwdin's projections, Bi's p orbital along the axis of Vzz holds 0.54 electrons, and the two across it 0.45 each on average. These counts move charge from anions to cations, so they compare only between sites with like neighbours, and to about 0.03 electron. In our tests an imbalance of under 0.2 electron followed the gradient poorly.", "Where the asymmetry is near 1, Vzz's sign and axis say little.", "The remaining notes are on the crystal's structure and ground state.", "The crystal lies 6 meV per atom above another structure of this formula, one from the Materials Project in space group Pca2_1.", "Without spin–orbit coupling, a wide gap in r²SCAN of an oxide of Bi is typically within about 10% of the measured edge of absorption."]}, "run_times": {"this_property": ["r²SCAN single point with electric field gradients (40 atoms, 96 k-points, 800 eV cutoff): 29 s on 16 vCPUs (AMD EPYC).", "r²SCAN single point (40 atoms, 96 k-points): 22 s on 16 vCPUs (AMD EPYC).", "Together these used 14 vCPU-minutes."]}}